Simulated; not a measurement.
{"formula": "YBi(BO3)2", "space_group": "R-3", "property": "band gap", "method": {"name": "HSE06, without phonons or spin–orbit coupling, but for the values that name the coupling", "program": "dft", "known_error": "In our tests on 56 compounds of Tl, Pb or Bi, HSE06 without spin–orbit coupling missed the measured gap by 0.5 eV on average, and was usually too wide."}, "notes": ["HSE06's band edges were sought on its k-mesh, at points where the ground state's bands lie at or near their edges, and where its own levels pointed to a narrower gap. So a place that symmetry doesn't fix is usually taken from those bands, and is only rough.", "The change that spin–orbit coupling makes to the gap is from HSE06 made self-consistent with it.", "In our tests on 16 gaps under 4 eV, HSE06 with the coupling was 0.2 eV narrower than measured on average, and it can be 1 eV narrower in an ionic crystal.", "Coordinates of k are in the reciprocal axes of the conventional cell."], "structure": {"cell": {"a": 5.052, "c": 16.888}, "sites": [["Y", "3a", 0, 0, 0], ["Bi", "3b", 0, 0, 0.5], ["B", "6c", 0, 0, 0.2512], ["O", "18f", 0.0155, 0.2802, 0.7485]], "relaxed_in": "r²SCAN", "starting_structure": "a calculated one, made by putting other elements into a structure from the Materials Project or the Crystallography Open Database and relaxing it with the learned potential PET-OMat"}, "values": {"band_gap_eV": 5.16, "gap_type": "indirect", "valence_top_at": "near k = (0.2, 0.14, 0.53)", "conduction_bottom_at": "zone-boundary point k = (0.5, 0, 0.5)", "least_direct_gap_eV": 5.27, "least_direct_gap_at": "zone-boundary point k = (0.5, 0, 0.5)", "band_gap_with_spin_orbit_eV": 4.32, "least_direct_gap_with_spin_orbit_eV": 4.42}, "ground_state": {"method": "r²SCAN", "program": "dft", "energy_above_hull_meV_per_atom": 23, "band_gap_eV": 4.32, "band_gap_with_spin_orbit_eV": 3.5, "magnetic_order": "none"}, "run_times": {"this_property": ["HSE06 single point with band energies, 2 runs (10 atoms): 6 s (32 k-points, bands at 2 k-points) and 9 s (50 k-points, bands at 4 k-points) on 16 vCPUs.", "HSE06+SOC single point with band energies (10 atoms, 32 k-points, bands at 2 k-points): 32 s on 16 vCPUs (AMD EPYC 9R45).", "Together these used 13 vCPU-minutes."]}}